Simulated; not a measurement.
{"formula": "ZnFeF4", "space_group": "Cmmm", "property": "magnetic ground state among collinear orders", "method": {"name": "r²SCAN+U (U = 2.5 eV on Fe)", "program": "dft", "known_error": "On oxides and halides with a U in our tests, it told rightly whether a magnet has a net moment or is an antiferromagnet in 158 of 184, missed measured ordered moments by 0.3 μB on average, and gave an order to 10 of 11 that really have none. Its competing phases and elements may have used one too. Put on one zero, their energies agreed within 0.13 meV per atom in nine of ten, but about one magnetic run in fifty ended in another state."}, "notes": ["The moments are spins alone, and a site's is that within a sphere whose radius is about 0.4 of its atom's shortest bond.", "A label such as F1 counts that element's sites, in the structure's order.", "In our tests on five chlorides and bromides, the gap in r²SCAN with a U was up to 1.5 eV too narrow. We have tested no fluoride, whose gap may be several eV too narrow."], "caution": "Some of these results are doubtful; see the notes after them.", "values": {"magnetic_order": "antiferromagnetic", "kind_of_order_is_decided_in_this_method": true, "net_moment_μB_per_formula_unit": 0.0, "site_moments_μB": {"Fe": [3.47, -3.47], "F1": [0.04, -0.04], "F2": [0.03, -0.03]}, "list_of_orders": [{"order": "the ground state's order (spins opposed in none of the Fe–Fe pairs at 3.22 Å and all at 4.71 Å)", "energy_meV_per_magnetic_atom": -1.1}, {"order": "spins opposed in none of the Fe–Fe pairs at 3.22 Å and half at 4.71 Å", "energy_meV_per_magnetic_atom": -1.0}, {"order": "spins opposed in half of the Fe–Fe pairs at 3.22 Å and all at 4.71 Å", "energy_meV_per_magnetic_atom": -0.1}, {"order": "parallel spins", "energy_meV_per_magnetic_atom": 0}, {"order": "spins opposed in all of the Fe–Fe pairs at 3.22 Å and half at 4.71 Å", "energy_meV_per_magnetic_atom": 0.3}]}, "structure": {"cell": {"a": 6.653, "b": 6.655, "c": 3.219}, "sites": [["Zn", "2a", 0, 0, 0], ["Fe", "2c", 0.5, 0, 0.5], ["F", "4g", 0.2972, 0, 0], ["F", "4j", 0, 0.1962, 0.5]], "relaxed_in": "r²SCAN+U (U = 2.5 eV on Fe)", "starting_structure": "a calculated one from the Alexandria database"}, "ground_state": {"method": "r²SCAN+U", "program": "dft", "energy_above_hull_meV_per_atom": 7}, "notes_on_the_results": {"notes": ["By their coarse meshes of k-points, the list's energies can be several meV off.", "Spins are parallel out to 3.22 Å, and opposed in all of the Fe–Fe pairs at 4.71 Å and in all at 5.70 Å. The spins form alternating (010) layers, 3.3 Å apart.", "This is the lowest state found from nine collinear starts. The list's distances and energies, per Fe, are from rougher runs with fewer k-points, on the structure relaxed from parallel spins. With the full k-points, and relaxed only where that promised a gain, this state lies 1.1 meV per Fe below parallel spins. Relaxing this order promised next to no gain, so its structure is the one to which the parallel start relaxed. The list leaves out further states, from +0.1 up.", "The electrons with a U may settle in several states, and this is the lowest that a search found in this cell."]}}